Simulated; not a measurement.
{"formula": "La3Zn3Ge2SbO14", "space_group": "P321", "property": "band gap", "method": {"name": "HSE06, without phonons or spin–orbit coupling, but for the values that name the coupling", "program": "dft", "known_error": "In our tests on crystals other than halides to which it gave 4 to 6 eV, HSE06 missed 14 measured band gaps by 0.4 eV on average, nearly always too narrow, and 28 edges of absorption by as much, either way."}, "notes": ["The change that spin–orbit coupling makes to the gap is from HSE06 made self-consistent with it."], "structure": {"cell": {"a": 8.328, "c": 5.238}, "sites": [["La", "3e", 0.4214, 0, 0], ["Zn", "3f", 0.7633, 0, 0.5], ["Ge", "2d", "1/3", "2/3", 0.5501], ["Sb", "1a", 0, 0, 0], ["O", "2d", "1/3", "2/3", 0.2169], ["O", "6g", 0.0837, 0.2238, 0.2192], ["O", "6g", 0.1516, 0.681, 0.6993]], "relaxed_in": "r²SCAN", "starting_structure": "a calculated one from the Materials Project"}, "values": {"band_gap_eV": 4.77, "gap_type": "indirect", "valence_top_at": "H", "conduction_bottom_at": "Γ", "least_direct_gap_eV": 4.84, "least_direct_gap_at": "Γ", "band_gap_with_spin_orbit_eV": 4.77, "least_direct_gap_with_spin_orbit_eV": 4.83}, "ground_state": {"method": "r²SCAN", "program": "dft", "energy_above_hull_meV_per_atom": 3, "band_gap_eV": 3.55, "band_gap_with_spin_orbit_eV": 3.55, "magnetic_order": "none"}, "run_times": {"this_property": ["HSE06 single point with band energies (23 atoms, 36 k-points, bands at 3 k-points): 50 s on 16 vCPUs (AMD EPYC).", "HSE06 single point with band energies (23 atoms, 16 k-points, bands at 1 k-point): 27 s on 16 vCPUs (AMD EPYC).", "HSE06+SOC single point with band energies (23 atoms, 16 k-points, bands at 1 k-point): 1.9 min on 32 vCPUs (AMD EPYC).", "Together these used 81 vCPU-minutes."]}}